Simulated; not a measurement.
{"formula": "Mg2Ni5P3", "space_group": "Cmc2_1", "property": "relaxed structure and formation energy", "method": {"name": "r²SCAN", "program": "dft", "known_error": "On compounds other than oxides and halides in our tests, it missed measured formation enthalpies by 0.06 eV per atom and volumes by 1.6% on average. Its competing phases and elements may have used any of our builds. Put on one zero, their energies agreed within 0.13 meV per atom in nine of ten, but about one magnetic run in fifty ended in another state."}, "notes": ["A learned potential took the relaxation's first steps, and DFT finished it. No distortion of lower symmetry was looked for, except any that an order of spins or orbitals brings, so the crystal may be unstable against one.", "The hull is built from a list of measured and predicted phases of these elements, in the same method. Most of those were relaxed by a learned potential and then loosely by DFT, which in a few left the potential's cell as it was.", "In our tests the cohesive energies of 22 transition metals missed by 0.4 eV per atom on average, and a compound carries its elements' errors in proportion.", "The states at the Fermi level are averaged over about 0.1 eV.", "A label such as Mg1 counts that element's sites, in the structure's order.", "The formation energy is relative to hcp Mg, ferromagnetic fcc Ni and black P (measured enthalpies usually start from red P or else from white P, which lies higher).", "Our list of phases has no other structure of this formula, so none was compared."], "structure": {"cell": {"a": 3.75, "b": 21.477, "c": 6.217}, "sites": [["Mg", "4a", 0, 0.0236, 0], ["Mg", "4a", 0, 0.3261, 0.0079], ["Ni", "4a", 0, 0.0911, 0.3921], ["Ni", "4a", 0, 0.2086, 0.851], ["Ni", "4a", 0, 0.2189, 0.2469], ["Ni", "4a", 0, 0.3739, 0.4817], ["Ni", "4a", 0, 0.4441, 0.1532], ["P", "4a", 0, 0.1121, 0.7386], ["P", "4a", 0, 0.2705, 0.554], ["P", "4a", 0, 0.4491, 0.7732]], "relaxed_in": "r²SCAN", "before_relaxation": {"source": "a calculated one from the Alexandria database", "space_group": "Cmc2_1", "cell": {"a": 3.77, "b": 21.687, "c": 6.241}, "sites": [["Mg", "4a", 0, 0.0236, 0], ["Mg", "4a", 0, 0.3262, 0.0068], ["Ni", "4a", 0, 0.0918, 0.386], ["Ni", "4a", 0, 0.2097, 0.8374], ["Ni", "4a", 0, 0.2144, 0.2337], ["Ni", "4a", 0, 0.3738, 0.4998], ["Ni", "4a", 0, 0.4436, 0.1588], ["P", "4a", 0, 0.1123, 0.7398], ["P", "4a", 0, 0.2687, 0.5381], ["P", "4a", 0, 0.4511, 0.7777]]}}, "values": {"formation_energy_eV_per_atom": -0.528, "energy_above_hull_meV_per_atom": 74, "cohesive_energy_eV_per_atom": 4.21, "band_gap_eV": 0.0, "states_at_fermi_level_per_eV_per_atom": 0.51, "unenhanced_sommerfeld_coefficient_mJ_per_K2_per_mol_of_atoms": 1.2, "density_g_per_cm3": 5.77, "volume_Å3_per_atom": 12.52, "magnetic_order": "none", "dimensions_of_bonding": 3, "is_polar": true, "nearest_neighbours_Å": {"Ni–P": 2.19, "Mg–P": 2.5, "Mg–Ni": 2.55}, "neighbours": {"Mg1": "5 P (1 at 2.50, 2 at 2.60 and 2 at 2.84 Å) and 8 Ni at 2.55 to 2.94 Å [1 more P at 3.27 Å]", "Mg2": "10 Ni at 2.66 to 3.12 Å and 6 P at 2.71 to 3.06 Å [MgP₆ trigonal prism; 1 more P at 3.60 Å]", "Ni1": "3 P (2 at 2.19 and 1 at 2.20 Å), 4 Mg (1 at 2.55, 2 at 2.68 and 1 at 2.84 Å) and 2 Ni at 2.59 Å", "Ni2": "4 P (1 at 2.19, 1 at 2.28 and 2 at 2.30 Å), 5 Ni (1 at 2.47, 2 at 2.52 and 2 at 2.70 Å) and 3 Mg (1 at 2.71 and 2 at 2.94 Å) [NiP₄ tetrahedron]", "Ni3": "3 P (1 at 2.21 and 2 at 2.24 Å), 3 Ni (1 at 2.47 and 2 at 2.52 Å) and 3 Mg (2 at 2.66 and 1 at 2.74 Å)", "Ni4": "4 P (1 at 2.26 and 3 at 2.43 Å), 3 Ni (1 at 2.54 and 2 at 2.70 Å) and 3 Mg (2 at 2.89 and 1 at 3.12 Å) [NiP₄ tetrahedron, angles 101 to 120°]", "Ni5": "4 P (2 at 2.29, 1 at 2.36 and 1 at 2.41 Å), 3 Ni (1 at 2.54 and 2 at 2.59 Å) and 5 Mg (1 at 2.69, 2 at 2.71 and 2 at 2.94 Å) [NiP₄ tetrahedron, angles 105 to 115°]", "P1": "6 Ni at 2.19 to 2.43 Å and 3 Mg (1 at 2.50 and 2 at 2.71 Å)", "P2": "7 Ni at 2.21 to 2.30 Å and 3 Mg (2 at 2.81 and 1 at 3.06 Å)", "P3": "5 Ni at 2.19 to 2.43 Å and 5 Mg (2 at 2.60, 2 at 2.84 and 1 at 3.02 Å)"}, "shortest_distances_of_other_pairs_Å": {"Mg–Mg": 3.27}, "lowest_mixture_of_other_formulas": [{"formula": "Mg2Ni7P4", "space_group": "Pmn2_1", "share_of_atoms": 0.722, "formation_energy_eV_per_atom": -0.593, "structure_is_by_analogy": true}, {"formula": "MgNi2P", "space_group": "Pnma", "share_of_atoms": 0.222, "formation_energy_eV_per_atom": -0.576, "structure_is_from": "the Materials Project"}, {"formula": "Mg3P2", "space_group": "Ia-3", "share_of_atoms": 0.056, "formation_energy_eV_per_atom": -0.824, "structure_is_from": "the Materials Project"}], "energy_above_that_mixture_meV_per_atom": 74}, "notes_on_the_results": {"notes": ["Through its 5 P, Mg1 shares edges with 4 Mg and 8 Ni, and corners with 10 Mg (Mg–P–Mg 105 to 136°) and 10 Ni. Through its 6 P, Mg2 shares faces with 2 Ni, edges with 2 Mg and 9 Ni, and corners with 10 Mg (Mg–P–Mg 105 to 136°) and 14 Ni. Through its 3 to 4 P, each Ni shares a face with 0 to 1 Mg, edges with 2 to 4 Mg and 2 to 5 Ni, and corners with 3 to 6 Mg and 9 to 14 Ni (Ni–P–Ni 89 to 163°).", "No lower state came from starting with parallel or opposed spins."]}, "run_times": {"relaxation_and_ground_state": ["The learned potential PET-OMat, first guess at the structure, which DFT may not use (20 atoms): 10 s on 4 vCPUs (AMD EPYC).", "r²SCAN single point, 2 runs (20 atoms): 50 s (120 k-points, light settings) and 63 s (40 k-points, spin-polarised) on 4 vCPUs (Intel Xeon).", "r²SCAN single point, 10 runs (20 atoms): from 21 s to 39 s (both of those: 120 k-points, spin-polarised, light settings) on 16 vCPUs (Intel Xeon), summing to 5.2 min.", "r²SCAN relaxation (20 atoms, 144 k-points, 8 steps): 55 s on 16 vCPUs (Intel Xeon).", "r²SCAN single point with band energies (20 atoms, 240 k-points, bands at 186 k-points): 75 s on 16 vCPUs (Intel Xeon).", "Together these used 2.1 vCPU-hours."]}}